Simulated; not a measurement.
{"formula": "HfVO4F", "space_group": "C2/m", "property": "orbital make-up of the electronic states", "method": {"name": "r²SCAN, with Löwdin's projections of the states", "program": "our DFT code", "known_error": "In our tests on 61 crystals, our DFT code and VASP agreed within 0.05 eV on a centre and 1 point on a share nine times in ten, but another choice of orbitals often changes a share by 10 to 60% of itself, and typically moves a centre by 0.1 eV, or by 0.3 for an early metal's d and 0.7 for a metal's p."}, "notes": ["Our DFT code projects the states on free atoms' orbitals, made orthogonal by Löwdin's method, and our own script averages over energy, so counts and shares are approximate.", "A shell's centre is the mean energy of the middle 80% of its filled states, over all its element's atoms, and its marks are the means around their 10% and 90% points. Its count includes its share of the bonds, so a formally empty shell has one too.", "What a shell has below the lowest energy that is counted, as in the 2s bands of N, O and F, is left out, so its count can be short.", "Energies are from the valence-band top, and states are counted down to −12 eV. A shell may have gaps between its marks, so its centre is a mean and needn't be a level. Weight in a distant band can pull a mark far out, and the centre too.", "The shares of the highest filled and the lowest empty state are means over any states that are degenerate with them. Those within 0.3 eV can differ, since a flatter band nearby can outweigh that state.", "The rest of the states lies in shells that aren't named, such as most elements' outer s, or in no orbital, as between the atoms. Most metals' empty p shells aren't projected on, so their neighbours' counts and shares take in part of that weight.", "These states are calculated without spin–orbit coupling, which would split Hf 5d.", "The remaining notes are on the crystal's structure and ground state.", "In our tests on thirteen oxides of pentavalent V, the gap in r²SCAN was from 13% narrower than the measured one to 30% wider, and more often wider."], "values": {"filled_shells": {"Hf 5d": {"electrons_per_atom": 1.5, "centre_eV": -3.78, "lower_mark_eV": -4.8, "upper_mark_eV": -1.7}, "V 3d": {"electrons_per_atom": 2.9, "centre_eV": -3.35, "lower_mark_eV": -4.7, "upper_mark_eV": -1.7}, "O 2p": {"electrons_per_atom": 4.8, "centre_eV": -2.37, "lower_mark_eV": -4.5, "upper_mark_eV": -0.6}, "F 2p": {"electrons_per_atom": 5.6, "centre_eV": -3.32, "lower_mark_eV": -4.8, "upper_mark_eV": -1.8}}, "shares_within_0.3_eV_of_the_valence_band_top_percent": {"O 2p": 96, "F 2p": 1, "V 3d": 1, "Hf 5d": 1, "the rest": 1}, "shares_within_0.3_eV_of_the_conduction_band_bottom_percent": {"V 3d": 67, "O 2p": 16, "Hf 5d": 13, "F 2p": 1, "the rest": 3}, "shares_of_the_highest_filled_state_percent": {"O 2p": 96, "F 2p": 2, "V 3d": 1, "the rest": 1}, "shares_of_the_lowest_empty_state_percent": {"V 3d": 66, "Hf 5d": 19, "O 2p": 13, "F 2p": 2, "the rest": 1}}, "structure": {"cell": {"a": 8.967, "b": 6.745, "c": 6.49, "beta": 108.62}, "sites": [["Hf", "4i", 0.2147, 0, 0.1036], ["V", "4i", 0.3473, 0, 0.7097], ["O", "4i", 0.2523, 0, 0.4434], ["O", "4i", 0.4573, 0, 0.2341], ["O", "8j", 0.2071, 0.3079, 0.1509], ["F", "4i", 0.0158, 0, 0.8301]], "relaxed_in": "r²SCAN", "starting_structure": "a calculated one from the Alexandria database"}, "ground_state": {"method": "r²SCAN", "program": "our DFT code", "energy_above_hull_meV_per_atom": 10, "magnetic_order": "none"}, "run_times": {"this_property": ["Our DFT code, r²SCAN single point with density of states (14 atoms, 100 k-points, 1,089-point k-mesh for the density of states): 24 s on 16 vCPUs (AMD EPYC)."]}}